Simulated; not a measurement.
{"title": "GaCH₃(g) → GaCH₃*, on H-covered GaN(0001)-2×2 with N adatoms", "sort": "adsorption of a growth species", "process": "epitaxy on GaN from the vapour, or its doping, pretreatment or contamination", "equation": "GaCH₃(g) → GaCH₃*", "surface": "H-covered GaN(0001)-2×2 with N adatoms: the face that ends in Ga, with one adatom over a hollow and one rest atom in each 2×2 unit. Each dangling bond bears H. In the equation, * marks a group on the surface.", "molecules": ["monomethylgallium"], "series": [{"series": "adsorption of a growth species, as the face changes (reaction: GaCH₃(g) → GaCH₃*; crystal: GaN; cover: H)", "what_changes": "the face", "here": "(0001)-2×2 with N adatoms"}, {"series": "adsorption of a growth species, as the reaction changes (crystal: GaN; face: (0001)-2×2 with N adatoms; cover: H)", "what_changes": "the reaction", "here": "GaCH₃(g) → GaCH₃*"}, {"series": "adsorption of a growth species, as the crystal changes (reaction: GaCH₃(g) → GaCH₃*; face: (0001)-2×2 with N adatoms; cover: H)", "what_changes": "the crystal", "here": "GaN"}], "method": {"slab": "The slab has 8 atomic layers, and was built at the bulk's r²SCAN+rVV10 lattice constants. Its lowest two layers are held, as is the underside's ending of H on three dangling bonds in four and BF₃ on the fourth. The top's reconstruction and cover were chosen, and weren't tested against others. For this record DFT relaxed all but the 45 held atoms of the slab's 126 (Ga₄₈B₃N₅₁H₁₅F₉), in a periodic cell of 11.01 by 11.01 Å at 120° (1.05 nm²) that is 27.5 Å high.", "dft": "Plane-wave PAW DFT in our DFT code, with a cutoff of 570 eV (around which the plane waves fade out), a 2×2 mesh of k-points shifted from Γ by 0.5 and 0.5 of a step, Gaussian smearing of 0.02 eV and a dipole correction. Each gas is one molecule in a box, at the same cutoff. Structures were converged on r²SCAN+rVV10's own forces, to 0.03 eV/Å unless a doubt says otherwise, by our optimiser, in which a learned potential only chooses the next point. Each energy is then a single point with a search for lower electronic states, magnetic ones included. The values in HSE06-D3(BJ), rev-vdW-DF2, RPBE and ωB97M-V are such single points on r²SCAN+rVV10's structures, and not those methods' own minima or saddles. RPBE has no dispersion term, so can put a state that dispersion binds, as it does a large adsorbed molecule, far too high.", "search": "Where a state's sites or forms were searched, that was done with the potential PET-MAD (PET-MAD-S 1.6, learned from r²SCAN without spin), with D3(BJ) added. DFT relaxed the lowest few, and its lowest is given, passing over any that were seen to have split or swapped atoms. A lower form may exist."}, "known_errors": ["This sort of step hasn't been checked against measurements. Where 17 of our saddles' energies from the gas were set against experiments, mostly for small molecules on silicon and metals, r²SCAN+rVV10 was off by 0.38 eV on average (70% of their mean size), and too low in 16. On the same structures the error was 0.30 eV (55%) in rev-vdW-DF2, 0.28 eV (51%) in RPBE.", "On our structures, mostly of non-metals, VASP's single points repeated 133 of r²SCAN+rVV10's barriers to 0.008 eV on average (1% of their mean size), and 159 reaction energies to 0.012 eV (1%). A finer k-mesh moved such values by under 0.01 eV on average (under 1%), and by 0.17 eV at most.", "Energies are electronic ones, extrapolated to no smearing, with no zero-point, thermal or entropy terms and no spin–orbit coupling. They hold for this slab and coverage, and the slab's size wasn't varied for this case."], "doubts": ["Some of these results are doubtful; see the notes after them."], "values": [{"quantity": "adsorption energy", "definition": "The energy with the molecule in the lowest place that was found, less that of the surface and the molecule apart, so it's negative where it binds. No path from the gas was calculated.", "eV": {"r²SCAN+rVV10": -2.53, "HSE06-D3(BJ)": -2.58, "rev-vdW-DF2": -2.09, "RPBE": -1.59, "ωB97M-V": -2.39}, "agreement": "The slab's 4 methods with dispersion agree on the sign, and span 0.49 eV, or 19% of r²SCAN+rVV10's value. RPBE, without dispersion, has the same sign as r²SCAN+rVV10."}], "states": {"about": "All of these are r²SCAN+rVV10's, unless a key names another method. An atom's number is its place in the cell, and a bonded neighbour is any atom within about 1.3 times the sum of the covalent radii, which at a saddle can be a mere contact. A slab's gap and edges are those of the whole thin slab at its k-points, surface states and underside included, so they aren't the material's own. Those points omit Γ, so they can overstate even the slab's gap, and serve only to compare states. Where a molecule has no bound empty level, its LUMO is a state of its box. The dipole is the whole cell's, and is positive where its positive end is on top.", "each": [{"state": "the surface", "formula": "Ga₄₈B₃N₅₁H₁₅F₉", "forms_relaxed_by_dft": 1, "gap_eV": {"r²SCAN+rVV10": 2.74, "HSE06-D3(BJ)": 3.58}, "band_edges_from_the_vacuum_eV": {"r²SCAN+rVV10": {"highest_filled": -5.55, "lowest_empty": -2.81}, "HSE06-D3(BJ)": {"highest_filled": -6.02, "lowest_empty": -2.44}}, "dipole_e_Å": 1.58}, {"state": "GaCH₃ in the gas", "formula": "GaCH₃", "bonded_neighbours_Å": {"Ga1": "C2 2.02", "C2": "H5 1.10, H3 1.10, H4 1.10, Ga1 2.02"}, "bader_charges_e": {"Ga1": 0.51, "C2": -0.47}, "homo_lumo_gap_eV": {"r²SCAN+rVV10": 3.1, "HSE06-D3(BJ)": 3.63}}, {"state": "GaCH₃ on the surface", "formula": "Ga₄₉B₃CH₁₈N₅₁F₉", "forms_relaxed_by_dft": 4, "bonded_neighbours_Å": {"Ga127": "N119 1.94, C128 1.96, Ga7 2.40", "C128": "H131 1.09, H130 1.09, H129 1.09, Ga127 1.96"}, "bader_charges_e": {"Ga127": 0.86, "C128": -0.4}, "gap_eV": {"r²SCAN+rVV10": 2.54, "HSE06-D3(BJ)": 3.24}, "band_edges_from_the_vacuum_eV": {"r²SCAN+rVV10": {"highest_filled": -5.18, "lowest_empty": -2.65}, "HSE06-D3(BJ)": {"highest_filled": -5.54, "lowest_empty": -2.29}}, "dipole_e_Å": 1.62, "positions_Å": "Ga7 0.82 4.77 16.53; N119 3.44 4.77 17.97; Ga127 1.68 4.78 18.78; C128 1.71 4.77 20.73; H129 1.76 3.73 21.07; H130 2.59 5.30 21.11; H131 0.81 5.22 21.16"}]}, "notes_on_the_results": {"doubts": ["With the molecule on it, the slab's own Ga7–N119 parted, so the adsorption energy includes that opening."]}, "run_times": ["relaxations with the learned potential PET-MAD and D3(BJ) (131 atoms): 240 s on 8 vCPUs (Intel Xeon).", "r²SCAN+rVV10 relaxation in our DFT code, with the learned potential PET-MAD choosing the steps, 5 runs (126 to 131 atoms): 117 to 665 s each on 16 vCPUs (AMD EPYC, Intel Xeon).", "r²SCAN+rVV10 single point in our DFT code, with a search for lower electronic states, 5 runs (126 to 131 atoms): 175 to 242 s each on 16 vCPUs (AMD EPYC).", "rev-vdW-DF2 single point in our DFT code, with a search for lower electronic states, 2 runs (126 to 131 atoms): 105 to 166 s each on 16 vCPUs (AMD EPYC, Intel Xeon).", "RPBE single point in our DFT code, with a search for lower electronic states, 2 runs (126 to 131 atoms): 147 to 219 s each on 16 vCPUs (AMD EPYC, Intel Xeon).", "HSE06-D3(BJ) single point in our DFT code, with a search for lower electronic states, 2 runs (126 to 131 atoms): 24 to 31 s each on one H200.", "ωB97M-V single point in our DFT code, with a search for lower electronic states, 2 runs (126 to 131 atoms): 58 to 198 s each on one H200.", "r²SCAN+rVV10 relaxation of a molecule in our DFT code, with the learned potential PET-MAD choosing the steps (5 atoms): 35 s on 8 vCPUs (AMD EPYC).", "r²SCAN+rVV10 single point of a molecule in our DFT code, with a search for lower electronic states (5 atoms): 47 s on 8 vCPUs (AMD EPYC).", "rev-vdW-DF2 single point of a molecule in our DFT code, with a search for lower electronic states (5 atoms): 20 s on 8 vCPUs (AMD EPYC).", "RPBE single point of a molecule in our DFT code, with a search for lower electronic states (5 atoms): 14 s on 8 vCPUs (AMD EPYC).", "HSE06-D3(BJ) single point of a molecule in our DFT code, with a search for lower electronic states (5 atoms): 26 s on 8 vCPUs (AMD EPYC).", "ωB97M-V single point of a molecule in our DFT code, with a search for lower electronic states (5 atoms): 63 s on 8 vCPUs (AMD EPYC)."]}